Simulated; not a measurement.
{"material": "amorphous SiO₂/largely crystalline HfO₂ with an oxide layer of 75% Ac and 25% Gd", "family": "dipole layers between amorphous silica and largely crystalline hafnia", "design": {"dopant": "Gd", "codopant": "Ac", "share": 75}, "added_cations_1e14_per_cm2": {"Ac": 5.44, "Gd": 1.81}, "method": "Learned potentials made this structure. NEP89 quenched the two films, and PET-MAD relaxed them, and then, with every mass set to 25 u, melted the middle of the stack at 5000 K, held it at 3200 K for 4.5 ps, cooled it to 1400 K in 9 ps and then to 100 K, and relaxed it. r²SCAN in VASP at 420 eV (PAW, Γ point, dipole correction) then relaxed it for up to 12 steps, towards 0.12 eV/Å. Atoms tagged 0 stayed where the potentials put them, and those tagged 2 moved as one body. A threshold shift is the vacuum step of a blank, which is the same stack with a layer of HfO₂, less this stack's. The learned potential is poor for open 4f shells, so it melted Y in place of Gd, and only the DFT relaxation tells the two apart. There Gd is trivalent, with its 4f electrons held in the core, so their levels are left out of the gap. Our DFT code has no PAW file of Eu, Gd or Yb with 4f in the core, so VASP calculated these cells. The undoped ones are our DFT code's.", "check_against_measurements": "This method missed its check: for six elements, differences between mean shifts were 0.32 V off, where 0.25 was allowed and predicting no change gives 0.44. That supports a large change's direction, and not its size. The other quantities are unchecked. No measured shift was compared for Ac. Measured with Gd alone, in other stacks: about −0.35 V from a cap of unknown dose, though +0.11 V without the gate's silicon overlayer (Caraveo-Frescas et al., Applied Physics Letters, 2012).", "limits": "There is no silicon channel, gate metal or fixed charge, and the layer was put at the interface by hand. The potentials have no explicit long-range electrostatics. PET-MAD's energies favour large dipoles more than r²SCAN's do, so it probably exaggerates differences between layers. The slab's free faces can set its gap. The melt's height is fixed by an assumed volume for each oxide, which the added thickness mostly repeats.", "note": "This is one small glass. Its step scatters from glass to glass by 0.6 to 1.2 V, depending on the layer, so only the mean of many is a prediction. A state's shares are of its weight inside VASP's PAW spheres, and another division would give other shares.", "zero_of_the_shifts": "The blank only adds HfO₂ to HfO₂, which should shift nothing, yet its vacuum step lies 0.26 ± 0.05 V from that of the stack with no layer, for an unknown cause. So the zero of these shifts is unsure by about that much, and those from the blank were mostly more negative than the measured ones.", "threshold_shift_of_all_cells_V": {"mean": -0.62, "standard_error": 0.065, "cells": 128, "mean_from_the_stack_with_no_layer": -0.355}, "r2SCAN": {"vacuum_step_hafnia_less_silica_eV": 0.206, "slab_gap_eV": 2.335, "highest_filled_state_shares": {"O": 0.93, "Si": 0.0, "Hf": 0.04, "Ac": 0.01, "Gd": 0.03}, "lowest_empty_state_shares": {"O": 0.56, "Si": 0.44, "Hf": 0.0, "Ac": 0.0, "Gd": 0.0}, "threshold_shift_V": -1.881, "largest_force_left_eV_per_angstrom": 0.082, "dopants": {"Ac": {"effective_coordination_number": 5.13, "oxygen_bond_angstrom": 2.513, "share_of_its_oxygens_on_Si": 0.52, "share_of_its_oxygens_on_Hf": 0.52}, "Gd": {"effective_coordination_number": 5.48, "oxygen_bond_angstrom": 2.263, "share_of_its_oxygens_on_Si": 0.33, "share_of_its_oxygens_on_Hf": 0.67}}, "Si_O_Si_bridges": 42, "oxygens_on_one_Si": 12, "O_O_bonds": 0}, "structure_from_the_learned_potentials": {"cell_angstrom": [10.5, 10.5, 30.0], "elements": "O O O Si O O O Si Si Si O O O O Si O O O O O O O O O O Si Si O O O Si Si O Si O O Si O O O Si Si Si O Si O O Si O O O O O O O O Si O Si O O Si Si O Si O Si Si O Si O O O Hf O O Hf O O Hf O O O Hf O O Hf Hf Hf O O Hf Hf O O O Hf Hf O O O O O O O Hf O Hf Hf Hf O O O O O O O Hf O O Hf O O Hf O Hf O O O Hf Hf O Hf O O O O O O O O Hf Hf O Ac Ac O O O O O O O O Gd O Ac Gd Ac O Ac Ac O O", "tags": "10011101101011011000001010011010111000100000101001110010001011000011011122122111111212222111221121222212211112121222111122112111111121211222212111111111111111111111", "positions_angstrom": [[8.613, 1.349, 13.852], [8.244, 7.063, 5.253], [1.873, 1.411, 7.072], [2.272, 6.496, 11.914], [3.475, 6.078, 12.971], [2.278, 6.157, 10.256], [1.326, 9.439, 7.341], [7.239, 6.683, 10.843], [9.911, 2.58, 9.791], [7.905, 9.722, 8.548], [8.018, 8.524, 16.439], [9.821, 8.393, 6.531], [8.443, 7.58, 11.351], [1.443, 5.004, 12.34], [4.308, 3.884, 6.461], [9.989, 8.094, 18.886], [4.806, 3.666, 12.87], [9.495, 9.501, 8.878], [7.973, 9.884, 5.337], [5.726, 4.216, 5.738], [7.394, 2.097, 5.605], [3.8, 10.243, 7.566], [9.73, 3.567, 12.802], [7.485, 3.846, 7.654], [7.42, 5.957, 9.388], [7.238, 3.66, 6.041], [0.405, 1.994, 6.821], [0.748, 2.995, 10.685], [6.586, 5.509, 11.85], [1.698, 5.361, 7.808], [6.054, 9.348, 11.061], [2.68, 9.256, 8.189], [5.528, 3.53, 10.393], [1.605, 8.959, 13.394], [9.231, 1.371, 10.59], [7.784, 0.582, 7.667], [1.443, 4.853, 6.277], [3.001, 4.612, 5.767], [7.264, 2.949, 12.21], [8.394, 4.509, 5.263], [8.338, 4.94, 8.512], [3.43, 1.327, 7.461], [1.965, 6.646, 8.747], [0.536, 7.417, 8.804], [8.393, 2.886, 13.378], [4.382, 4.26, 8.065], [9.147, 4.036, 9.59], [0.031, 8.687, 7.934], [7.431, 8.528, 7.509], [2.346, 9.716, 9.699], [2.06, 10.076, 12.229], [4.608, 10.097, 10.966], [0.649, 3.451, 6.184], [0.347, 5.81, 5.474], [7.087, 9.907, 9.915], [4.195, 2.248, 6.374], [9.213, 5.822, 5.789], [9.158, 5.789, 7.416], [6.039, 3.959, 11.963], [9.852, 1.128, 5.941], [2.84, 8.843, 14.423], [0.755, 3.536, 12.239], [8.248, 0.815, 6.113], [3.086, 7.684, 8.128], [8.273, 8.459, 6.094], [10.147, 2.132, 8.216], [3.095, 9.477, 11.112], [4.601, 3.224, 9.221], [3.798, 1.894, 8.934], [8.017, 5.373, 15.16], [3.341, 7.966, 11.555], [5.926, 7.735, 10.803], [9.246, 1.019, 22.472], [5.323, 9.856, 23.172], [2.629, 1.293, 18.974], [4.049, 2.713, 24.37], [5.522, 6.176, 22.86], [5.791, 9.463, 21.233], [9.58, 7.957, 21.961], [4.515, 4.246, 20.125], [5.015, 6.02, 20.793], [1.232, 6.741, 20.708], [8.258, 9.914, 20.101], [2.942, 7.739, 24.116], [6.769, 7.698, 18.916], [1.154, 4.389, 22.677], [5.416, 2.643, 22.83], [7.876, 0.976, 24.008], [0.485, 6.386, 22.66], [7.598, 5.306, 16.792], [9.205, 5.853, 20.118], [6.588, 0.566, 20.311], [2.702, 4.392, 23.979], [3.503, 9.694, 24.565], [9.007, 3.811, 22.132], [7.301, 6.993, 21.783], [0.084, 2.587, 22.937], [2.441, 0.798, 20.838], [6.122, 8.125, 23.661], [6.971, 5.964, 24.357], [3.908, 4.296, 22.334], [6.437, 4.362, 22.453], [5.189, 8.447, 16.068], [8.836, 9.498, 23.97], [1.248, 8.334, 23.207], [0.65, 5.143, 19.488], [5.443, 0.093, 18.731], [3.176, 8.593, 16.53], [8.179, 4.075, 20.231], [8.097, 7.598, 23.531], [6.467, 4.297, 19.209], [9.245, 2.646, 24.489], [3.353, 0.353, 16.336], [1.571, 2.722, 24.542], [1.673, 6.148, 24.421], [1.226, 0.73, 23.001], [2.642, 4.706, 19.365], [8.394, 7.812, 20.118], [2.095, 3.573, 16.122], [1.392, 9.212, 17.38], [10.334, 9.826, 22.408], [3.976, 7.766, 22.458], [3.217, 7.798, 18.439], [4.263, 1.345, 17.769], [6.26, 0.033, 24.747], [2.988, 5.106, 17.202], [0.649, 10.045, 20.552], [0.963, 5.897, 17.764], [6.099, 2.028, 16.793], [1.479, 8.406, 19.38], [5.923, 4.048, 17.108], [5.119, 2.363, 20.729], [8.008, 4.29, 23.855], [0.964, 2.193, 21.012], [6.539, 0.915, 22.443], [7.905, 2.067, 19.96], [9.842, 3.622, 19.144], [6.77, 2.729, 24.338], [9.401, 6.022, 23.867], [3.926, 0.917, 22.494], [4.127, 6.004, 24.379], [6.498, 7.222, 16.99], [2.802, 1.113, 24.14], [2.953, 9.39, 20.467], [10.285, 7.615, 16.33], [7.59, 0.344, 15.89], [1.171, 7.56, 12.642], [0.281, 9.585, 14.096], [2.686, 6.708, 15.962], [4.554, 4.436, 15.705], [6.811, 6.423, 14.789], [9.473, 5.914, 14.951], [7.812, 3.819, 14.623], [6.703, 9.599, 12.514], [4.703, 8.007, 20.086], [9.644, 0.995, 16.713], [9.166, 9.918, 11.909], [3.12, 4.209, 14.066], [1.18, 1.392, 15.457], [4.268, 3.381, 18.137], [5.126, 7.572, 13.611], [9.943, 1.193, 19.134], [1.599, 2.632, 13.315], [4.979, 5.923, 17.649]]}, "structure_after_r2SCAN": {"cell_angstrom": [10.5, 10.5, 30.0], "elements": "O O O Si O O O Si Si Si O O O O Si O O O O O O O O O O Si Si O O O Si Si O Si O O Si O O O Si Si Si O Si O O Si O O O O O O O O Si O Si O O Si Si O Si O Si Si O Si O O O Hf O O Hf O O Hf O O O Hf O O Hf Hf Hf O O Hf Hf O O O Hf Hf O O O O O O O Hf O Hf Hf Hf O O O O O O O Hf O O Hf O O Hf O Hf O O O Hf Hf O Hf O O O O O O O O Hf Hf O Ac Ac O O O O O O O O Gd O Ac Gd Ac O Ac Ac O O", "tags": "10011101101011011000001010011010111000100000101001110010001011000011011122122111111212222111221121222212211112121222111122112111111121211222212111111111111111111111", "positions_angstrom": [[8.613, 1.286, 13.64], [8.244, 7.063, 5.253], [1.873, 1.411, 7.072], [2.342, 6.463, 11.859], [3.607, 6.024, 12.805], [2.31, 6.107, 10.212], [1.326, 9.439, 7.341], [7.214, 6.688, 10.775], [9.949, 2.599, 9.791], [7.905, 9.722, 8.548], [8.24, 8.412, 16.294], [9.821, 8.393, 6.531], [8.446, 7.564, 11.239], [1.517, 4.984, 12.291], [4.308, 3.884, 6.461], [10.237, 7.949, 18.743], [4.935, 3.584, 12.91], [9.495, 9.501, 8.878], [7.973, 9.884, 5.337], [5.726, 4.216, 5.738], [7.394, 2.097, 5.605], [3.8, 10.243, 7.566], [9.84, 3.503, 12.718], [7.485, 3.846, 7.654], [7.372, 5.934, 9.333], [7.238, 3.66, 6.041], [0.405, 1.994, 6.821], [0.835, 2.997, 10.615], [6.564, 5.543, 11.807], [1.698, 5.361, 7.808], [6.049, 9.339, 11.025], [2.68, 9.256, 8.189], [5.483, 3.574, 10.399], [1.606, 8.912, 13.35], [9.264, 1.393, 10.575], [7.784, 0.582, 7.667], [1.443, 4.853, 6.277], [3.001, 4.612, 5.767], [7.377, 3.025, 12.035], [8.394, 4.509, 5.263], [8.338, 4.94, 8.512], [3.43, 1.327, 7.461], [1.965, 6.646, 8.747], [0.536, 7.417, 8.804], [8.47, 2.843, 13.224], [4.382, 4.26, 8.065], [9.191, 4.061, 9.568], [0.031, 8.687, 7.934], [7.431, 8.528, 7.509], [2.339, 9.734, 9.685], [2.054, 10.05, 12.2], [4.609, 10.103, 10.936], [0.649, 3.451, 6.184], [0.347, 5.81, 5.474], [7.074, 9.933, 9.892], [4.195, 2.248, 6.374], [9.213, 5.822, 5.789], [9.158, 5.789, 7.416], [6.087, 3.969, 11.938], [9.852, 1.128, 5.941], [2.815, 8.859, 14.414], [0.868, 3.504, 12.191], [8.248, 0.815, 6.113], [3.086, 7.684, 8.128], [8.273, 8.459, 6.094], [10.147, 2.132, 8.216], [3.106, 9.474, 11.092], [4.536, 3.253, 9.259], [3.798, 1.894, 8.934], [8.208, 5.316, 14.999], [3.352, 7.951, 11.463], [5.918, 7.743, 10.682], [9.526, 0.843, 22.297], [5.602, 9.68, 22.998], [2.994, 1.158, 18.87], [4.328, 2.537, 24.196], [5.801, 6.0, 22.685], [6.002, 9.329, 21.044], [9.861, 7.778, 21.82], [4.814, 4.063, 19.972], [5.309, 5.817, 20.655], [1.509, 6.579, 20.557], [8.574, 9.719, 20.099], [3.222, 7.562, 23.942], [7.097, 7.57, 18.766], [1.434, 4.213, 22.502], [5.695, 2.467, 22.655], [8.156, 0.8, 23.833], [0.764, 6.209, 22.485], [7.843, 5.262, 16.646], [9.525, 5.68, 20.037], [6.92, 0.381, 20.173], [2.982, 4.216, 23.805], [3.782, 9.517, 24.39], [9.289, 3.625, 21.971], [7.563, 6.833, 21.613], [0.363, 2.411, 22.762], [2.74, 0.589, 20.69], [6.401, 7.948, 23.487], [7.25, 5.788, 24.183], [4.188, 4.12, 22.16], [6.716, 4.186, 22.278], [5.391, 8.342, 15.977], [9.116, 9.321, 23.796], [1.527, 8.158, 23.032], [0.954, 4.97, 19.356], [5.897, 0.007, 18.494], [3.392, 8.515, 16.426], [8.482, 3.904, 20.07], [8.377, 7.422, 23.357], [6.779, 4.135, 19.056], [9.524, 2.47, 24.315], [3.7, 0.214, 16.273], [1.851, 2.546, 24.367], [1.952, 5.971, 24.246], [1.506, 0.554, 22.827], [2.934, 4.575, 19.252], [8.69, 7.63, 19.987], [2.349, 3.532, 16.112], [1.637, 9.134, 17.295], [10.613, 9.65, 22.234], [4.255, 7.59, 22.284], [3.433, 7.589, 18.247], [4.612, 1.245, 17.664], [6.539, -0.143, 24.573], [3.293, 5.085, 17.136], [0.957, 9.853, 20.414], [1.262, 5.836, 17.688], [6.326, 1.986, 16.607], [1.73, 8.227, 19.218], [6.186, 3.97, 16.974], [5.428, 2.189, 20.562], [8.288, 4.114, 23.68], [1.264, 2.01, 20.859], [6.819, 0.739, 22.269], [8.196, 1.906, 19.828], [10.123, 3.479, 18.981], [7.049, 2.552, 24.163], [9.68, 5.846, 23.693], [4.205, 0.741, 22.319], [4.407, 5.828, 24.204], [6.759, 7.142, 16.843], [3.081, 0.936, 23.966], [3.243, 9.214, 20.238], [10.501, 7.5, 16.204], [7.805, 0.261, 15.782], [1.231, 7.5, 12.606], [0.253, 9.507, 14.015], [2.992, 6.601, 15.77], [4.793, 4.421, 15.633], [7.01, 6.382, 14.658], [9.676, 5.818, 14.764], [7.92, 3.77, 14.485], [6.686, 9.524, 12.487], [5.001, 7.783, 19.876], [9.92, 0.926, 16.568], [9.187, 9.904, 11.91], [3.22, 4.236, 14.066], [1.495, 1.272, 15.419], [4.558, 3.279, 18.006], [5.231, 7.504, 13.57], [10.252, 1.012, 19.0], [1.739, 2.606, 13.242], [5.274, 5.837, 17.604]]}, "run_times": ["melt and quench of 2 cells with the learned potential PET-MAD, 64 runs (164 atoms): 2,941 to 5,178 s each on 4 vCPUs (AMD EPYC, Intel Xeon).", "r²SCAN relaxation in VASP, 128 runs (164 atoms): 1,108 to 4,688 s each on 16 vCPUs (AMD EPYC, Intel Xeon).", "HSE06 single point in VASP, 4 runs (164 atoms): 1,620 to 2,258 s each on 16 vCPUs (AMD EPYC, Intel Xeon)."]}